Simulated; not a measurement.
{"formula": "RbNa(NH2)2", "space_group": "Pnma", "property": "spin–orbit splittings at the band edges", "method": {"name": "r²SCAN with spin–orbit coupling", "program": "dft", "known_error": "In our tests on 11 semiconductors with no atom heavier than tellurium, r²SCAN's split-off energies were typically 5% under the measured ones (in Carrier and Wei, arXiv:cond-mat/0403409), while its gaps are usually too narrow, and its spin splittings have had only one test against measurement (Sakano et al., arXiv:1205.3005)."}, "notes": ["The bands, and so the gap, were made self-consistent with spin–orbit coupling, with no atom moved.", "The crystal has an inversion, which with time reversal keeps every level twofold, so no band's spins are split.", "The remaining notes are on the crystal's structure and ground state.", "The gap in r²SCAN+rVV10 is typically 20 to 30% too narrow, by our tests."], "values": {"r²SCAN_gap_without_the_coupling_eV": 2.68, "r²SCAN_gap_with_the_coupling_eV": 2.68, "valence_top_at": "Γ", "conduction_bottom_at": "Γ", "valence_spin_splitting_meV": 0, "valence_spin_splitting_coefficient_α_eV_Å": 0, "conduction_spin_splitting_meV": 0, "conduction_spin_splitting_coefficient_α_eV_Å": 0}, "structure": {"cell": {"a": 7.521, "b": 3.98, "c": 12.694}, "sites": [["Rb", "4c", 0.1542, 0.25, 0.2292], ["Na", "4c", 0.3541, 0.25, 0.4998], ["N", "4c", 0.1081, 0.25, 0.6244], ["N", "4c", 0.1197, 0.25, 0.8929], ["H", "4c", 0.1056, 0.25, 0.8126], ["H", "4c", 0.2555, 0.25, 0.9008], ["H", "8d", 0.0467, 0.0519, 0.5874]], "relaxed_in": "r²SCAN+rVV10", "starting_structure": "a guess, made by putting other elements into another crystal's structure, and relaxing or resizing it with learned potentials"}, "ground_state": {"method": "r²SCAN+rVV10", "program": "dft", "energy_above_hull_meV_per_atom": 0, "magnetic_order": "none"}, "notes_on_the_results": {"notes": ["Without the coupling, neither edge is a threefold level that lies clear of the other bands, so no split-off energy is given."]}, "run_times": {"this_property": ["r²SCAN single point (32 atoms, 24 k-points): 11 s on 4 vCPUs (Intel Xeon).", "r²SCAN single point (32 atoms, 120 k-points): 7 s on 16 vCPUs (AMD EPYC).", "r²SCAN single point with band energies (32 atoms, 24 k-points, bands at 70 k-points): 10 s on 16 vCPUs (Intel Xeon).", "r²SCAN single point with band energies, 3 runs (32 atoms, 24 k-points): from 14 s to 16 s (both of those: bands at 6 k-points) on 4 vCPUs (Intel Xeon), summing to 46 s.", "r²SCAN+SOC single point with band energies (32 atoms, 24 k-points, with a search for the band edges over many further k-points): 19 s on 16 vCPUs (Intel Xeon).", "Together these used 13 vCPU-minutes."]}}